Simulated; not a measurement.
{"material": "WN on Ge(110)", "family": "metallic compounds on silicon and germanium", "design": {"semiconductor": "Ge", "face": "(110)", "contact": "WN"}, "name": "WN on Ge(110)", "semiconductor": "Ge", "semiconductor_face": "(110)", "contact": "WN", "contact_structure": "WC type", "contact_space_group": "P-6m2", "spin": "none, so any magnetic order is left out", "terminating_element": null, "segregated_element": null, "method": "Periodic cells of alternating semiconductor and contact, each with two interfaces and its own orientation of the contact, which takes the strain. The learned potential PET-MAD chose each cell's endings and arrangement. Our DFT code then relaxed all but the semiconductor's middle in r²SCAN (PAW, 480 eV). A barrier joins r²SCAN's Fermi level to the bulk's HSE06 band edges through the electrostatic potential in that middle, with spin–orbit coupling in the valence edge. It and the interface energy are means of the cell's two interfaces. The interface energy is against the bulk semiconductor and the strained contact, whose strain energy is the learned potential's, at the chemical potentials given, and against the pure element for any added atoms. A relaxation has settled once its forces are under 0.12 eV/Å and the next step promises under 0.03 eV, or once they are under 0.35 eV/Å and two steps have gained under 0.03 eV.", "check_against_measurements": {"summary": "This method failed its comparison with measurements on such contacts. Against published barriers of 12 compound contacts on Si and Ge, half of them sputtered nitrides and most with one reading, it was 0.30 eV off (root mean square). The difference between two contacts was 0.36 eV off, which is worse than the 0.26 eV of predicting none, and had the right sign in only 7 of 18 pairs that differ by 0.2 eV or more. Three of the nitrides, including the worst miss, had an amorphous layer at the interface, which the calculation lacks, but it fails without them too. SiGe and interface energies are unchecked. So these values are this method's, and aren't known to be a real contact's.", "properties": {}}, "known_limit": "In the comparison with measurements, six of the seven contacts on Ge whose electron barriers were calculated under 0.35 eV measure 0.49 to 0.60 eV. So a low calculated electron barrier on Ge, or a high one for holes, is probably not a real contact's.", "notes": ["a negative interface energy may mean that the two crystals gain by reacting, or may come from a free chemical potential's being put in the middle of its range. The barrier is that of the arrangements found, and another search could give a different one", "every interface is clean and at 0 K; the search lets the outer 3 to 4 Å of each crystal mix, which for a reactive metal can take up most or all of the contact, as that may be only 11 Å thick", "the search is short and can miss the lowest arrangement, and the barriers have no image lowering or band bending", "the k-mesh is shifted to leave out the zone's centre, so states at a band's very edge aren't sampled; a negative barrier means that the Fermi level lies in the band, and its size is rough", "VASP supplied the band edges' small steps from the k-mesh to the true extrema, and the spin–orbit shift"], "caution": "Some of these results are doubtful; see the notes after them.", "electron_barrier_eV": 0.12, "hole_barrier_eV": 0.53, "hse06_band_gap_eV": 0.65, "interface_energy_J_per_m2": -0.87, "values_are": "means over the cells", "cells_without_a_result": 0, "barrier_standard_error_eV": 0.14, "barrier_standard_error_is": "from the 0.14 eV by which such a contact's cells usually scatter", "chemical_potentials_against_the_elements_eV": {"Ge": 0.0, "W": -0.16, "N": -0.16}, "cells": [{"contact_face": "(0001)", "contact_strains_percent": [1.6, -0.4], "area_angstrom2": 113.9, "formula": "Ge130N80W64", "electron_barrier_eV": 0.12, "hole_barrier_eV": 0.53, "interface_energy_J_per_m2": -0.87, "k_mesh": [6, 2, 1], "largest_force_eV_per_angstrom": 0.116, "relaxation_settled": true, "thickest_mixed_layer_angstrom": 0.0, "contact_atoms": 144, "contact_atoms_over_3.6_angstrom_from_the_semiconductors": 85, "structure_from_the_learned_potential": {"lattice_angstrom": [[0.0, 5.676, 0.0], [-20.067, 0.0, 0.0], [8.506, -1.417, 38.728]], "species": ["N", "N", "N", "N", "N", "N", "N", "N", "N", "N", "N", "N", "N", "N", "N", "N", "W", "W", "W", "W", "W", "W", "W", "W", "W", "W", "W", "W", "W", "W", "W", "W", "N", "N", "N", "N", "N", "N", "N", "N", "N", "N", "N", "N", "N", "N", "N", "N", "Ge", "Ge", "Ge", "Ge", "Ge", "Ge", "Ge", "Ge", "Ge", "Ge", "Ge", "Ge", "Ge", "Ge", "Ge", "Ge", "Ge", "Ge", "Ge", "Ge", "Ge", "Ge", "Ge", "Ge", "Ge", "Ge", "Ge", "Ge", "Ge", "Ge", "Ge", "Ge", "Ge", "Ge", "Ge", "Ge", "Ge", "Ge", "Ge", "Ge", "Ge", "Ge", "Ge", "Ge", "Ge", "Ge", "Ge", "Ge", "Ge", "Ge", "Ge", "Ge", "Ge", "Ge", "Ge", "Ge", "Ge", "Ge", "Ge", "Ge", "Ge", "Ge", "Ge", "Ge", "Ge", "Ge", "Ge", "Ge", "Ge", "Ge", "Ge", "Ge", "Ge", "Ge", "Ge", "Ge", "Ge", "Ge", "Ge", "Ge", "Ge", "Ge", "Ge", "Ge", "Ge", "Ge", "Ge", "Ge", "Ge", "Ge", "Ge", "Ge", "Ge", "Ge", "Ge", "Ge", "Ge", "Ge", "Ge", "Ge", "Ge", "Ge", "Ge", "Ge", "Ge", "Ge", "Ge", "Ge", "Ge", "Ge", "Ge", "Ge", "Ge", "Ge", "Ge", "Ge", "Ge", "Ge", "Ge", "Ge", "Ge", "Ge", "Ge", "Ge", "Ge", "Ge", "Ge", "Ge", "Ge", "Ge", "N", "N", "N", "N", "N", "N", "N", "N", "N", "N", "N", "N", "N", "N", "N", "N", "W", "W", "W", "W", "W", "W", "W", "W", "W", "W", "W", "W", "W", "W", "W", "W", "N", "N", "N", "N", "N", "N", "N", "N", "N", "N", "N", "N", "N", "N", "N", "N", "W", "W", "W", "W", "W", "W", "W", "W", "W", "W", "W", "W", "W", "W", "W", "W", "N", "N", "N", "N", "N", "N", "N", "N", "N", "N", "N", "N", "N", "N", "N", "N", "W", "W", "W", "W", "W", "W", "W", "W", "W", "W", "W", "W", "W", "W", "W", "W"], "cartesian_positions_angstrom": [[-6.005, 5.005, -16.57], [-16.039, 2.091, -16.572], [-18.566, 0.686, -16.529], [-8.533, 0.738, -16.528], [-6.016, 2.151, -16.534], [-16.049, 4.948, -16.534], [-18.558, 3.525, -16.519], [-8.525, 3.57, -16.519], [-13.52, 3.508, -16.525], [-3.489, 0.736, -16.519], [-13.522, 0.687, -16.52], [-3.487, 3.589, -16.525], [-11.032, 4.961, -16.47], [-1.0, 2.136, -16.471], [-0.981, 4.981, -16.454], [-11.016, 2.116, -16.456], [-5.199, 3.609, -15.128], [-15.233, 3.489, -15.129], [-7.659, 5.042, -15.099], [-17.692, 2.056, -15.099], [-7.698, 2.151, -15.073], [-17.731, 4.947, -15.073], [-2.695, 2.16, -15.062], [-12.728, 4.938, -15.061], [-5.154, 0.731, -15.062], [-15.187, 0.693, -15.064], [-0.162, 3.525, -15.02], [-10.197, 3.572, -15.018], [-12.679, 2.06, -15.031], [-2.645, 5.038, -15.03], [-10.176, 0.703, -14.985], [-0.144, 0.72, -14.983], [-6.009, 4.998, -13.916], [-16.042, 2.104, -13.917], [-8.502, 0.746, -13.865], [-18.536, 0.679, -13.864], [-13.543, 0.665, -13.865], [-3.511, 0.761, -13.865], [-13.616, 3.435, -13.868], [-3.581, 3.664, -13.868], [-8.477, 3.654, -13.861], [-18.51, 3.444, -13.86], [-6.018, 2.172, -13.849], [-16.051, 4.928, -13.85], [-11.114, 4.947, -13.75], [-1.081, 2.152, -13.75], [-0.9, 4.967, -13.73], [-10.934, 2.132, -13.73], [-16.045, 4.517, -11.999], [-6.013, 2.58, -11.998], [-18.23, 3.395, -11.98], [-8.198, 3.702, -11.978], [-13.864, 3.394, -11.978], [-3.83, 3.698, -11.976], [-1.658, 2.576, -11.881], [-11.693, 4.521, -11.882], [-10.339, 2.527, -11.87], [-0.304, 4.569, -11.871], [-13.982, 1.621, -10.177], [-3.952, 5.471, -10.177], [-18.116, 1.634, -10.166], [-8.083, 5.458, -10.164], [-6.022, 1.095, -10.101], [-16.055, 0.323, -10.1], [-2.032, 1.31, -9.868], [-12.062, 0.108, -9.867], [-10.005, 1.28, -9.842], [-20.041, 0.139, -9.842], [-6.014, 2.691, -8.12], [-16.048, 4.404, -8.12], [-14.091, 2.874, -8.053], [-18.009, 2.885, -8.046], [-4.054, 4.218, -8.053], [-7.978, 4.206, -8.045], [-10.007, 2.86, -7.987], [-2.032, 2.866, -7.989], [-20.037, 4.234, -7.988], [-12.068, 4.227, -7.989], [-14.047, 1.419, -6.02], [-10.033, 1.419, -6.02], [-6.02, 1.419, -6.02], [-2.007, 1.419, -6.02], [-18.06, 1.419, -6.02], [-12.04, 0.0, -6.02], [-8.027, 0.0, -6.02], [-4.013, 0.0, -6.02], [0.0, 0.0, -6.02], [-16.053, 0.0, -6.02], [-12.04, 4.257, -4.013], [-8.027, 4.257, -4.013], [-4.013, 4.257, -4.013], [0.0, 4.257, -4.013], [-16.053, 4.257, -4.013], [-10.033, 2.838, -4.013], [-6.02, 2.838, -4.013], [-2.007, 2.838, -4.013], [-18.06, 2.838, -4.013], [-14.047, 2.838, -4.013], [-10.033, 1.419, -2.007], [-6.02, 1.419, -2.007], [-2.007, 1.419, -2.007], [-18.06, 1.419, -2.007], [-14.047, 1.419, -2.007], [-8.027, 0.0, -2.007], [-4.013, 0.0, -2.007], [0.0, 0.0, -2.007], [-16.053, 0.0, -2.007], [-12.04, 0.0, -2.007], [-8.027, 4.257, 0.0], [-4.013, 4.257, 0.0], [0.0, 4.257, 0.0], [-16.053, 4.257, 0.0], [-12.04, 4.257, 0.0], [-6.02, 2.838, 0.0], [-2.007, 2.838, 0.0], [-18.06, 2.838, 0.0], [-14.047, 2.838, 0.0], [-10.033, 2.838, 0.0], [-6.02, 1.419, 2.007], [-2.007, 1.419, 2.007], [-18.06, 1.419, 2.007], [-14.047, 1.419, 2.007], [-10.033, 1.419, 2.007], [-4.013, 0.0, 2.007], [0.0, 0.0, 2.007], [-16.053, 0.0, 2.007], [-12.04, 0.0, 2.007], [-8.027, 0.0, 2.007], [-4.013, 4.257, 4.013], [0.0, 4.257, 4.013], [-16.053, 4.257, 4.013], [-12.04, 4.257, 4.013], [-8.027, 4.257, 4.013], [-2.007, 2.838, 4.013], [-18.06, 2.838, 4.013], [-14.047, 2.838, 4.013], [-10.033, 2.838, 4.013], [-6.02, 2.838, 4.013], [-2.007, 1.419, 6.02], [-18.06, 1.419, 6.02], [-14.047, 1.419, 6.02], [-10.033, 1.419, 6.02], [-6.02, 1.419, 6.02], [0.0, 0.0, 6.02], [-16.053, 0.0, 6.02], [-12.04, 0.0, 6.02], [-8.027, 0.0, 6.02], [-4.013, 0.0, 6.02], [-3.989, 4.233, 7.987], [-16.085, 4.228, 7.989], [-14.023, 2.861, 7.987], [-6.051, 2.866, 7.99], [-11.995, 4.206, 8.044], [-8.073, 4.218, 8.052], [-1.961, 2.887, 8.045], [-18.108, 2.875, 8.053], [0.001, 4.403, 8.119], [-10.032, 2.69, 8.121], [-3.991, 0.136, 9.842], [-14.024, 1.282, 9.844], [-16.083, 0.112, 9.864], [-6.05, 1.306, 9.867], [-0.011, 0.321, 10.098], [-10.042, 1.091, 10.099], [-12.104, 5.456, 10.163], [-2.069, 1.635, 10.164], [-7.969, 5.467, 10.176], [-18.005, 1.621, 10.175], [-4.314, 4.57, 11.875], [-14.353, 2.53, 11.873], [-15.703, 4.522, 11.877], [-5.666, 2.576, 11.877], [-7.845, 3.685, 11.966], [-17.879, 3.402, 11.97], [-12.211, 3.702, 11.983], [-2.178, 3.389, 11.987], [-20.063, 4.516, 11.999], [-10.032, 2.573, 11.998], [-14.952, 2.136, 13.738], [-4.919, 4.963, 13.739], [-5.098, 2.15, 13.754], [-15.131, 4.949, 13.756], [-0.011, 4.928, 13.854], [-10.043, 2.173, 13.853], [-12.498, 3.658, 13.871], [-2.464, 3.443, 13.872], [-17.639, 3.439, 13.864], [-7.605, 3.66, 13.863], [-7.534, 0.759, 13.86], [-17.566, 0.667, 13.86], [-2.491, 0.676, 13.878], [-12.523, 0.749, 13.878], [-20.07, 2.103, 13.919], [-10.037, 4.998, 13.92], [-4.166, 0.716, 14.997], [-14.198, 0.706, 14.998], [-6.667, 5.034, 15.025], [-16.701, 2.063, 15.025], [-14.218, 3.576, 15.028], [-4.183, 3.522, 15.029], [-19.208, 0.692, 15.062], [-9.175, 0.73, 15.06], [-6.716, 2.158, 15.057], [-16.748, 4.94, 15.058], [-11.721, 2.154, 15.086], [-1.687, 4.944, 15.087], [-11.682, 5.044, 15.115], [-1.649, 2.053, 15.114], [-19.256, 3.489, 15.126], [-9.222, 3.609, 15.127], [-15.038, 2.125, 16.46], [-5.006, 4.978, 16.463], [-5.022, 2.133, 16.474], [-15.056, 4.968, 16.477], [-7.512, 3.59, 16.515], [-17.545, 3.515, 16.517], [-7.514, 0.733, 16.512], [-17.546, 0.69, 16.511], [-12.549, 3.579, 16.535], [-2.515, 3.525, 16.536], [-0.01, 4.949, 16.537], [-10.042, 2.153, 16.535], [-12.556, 0.744, 16.546], [-2.523, 0.681, 16.547], [-20.065, 2.092, 16.572], [-10.033, 5.008, 16.574], [-19.22, 3.546, 17.948], [-19.219, 0.688, 17.946], [-16.694, 2.123, 17.91], [-14.212, 3.556, 17.92], [-16.701, 4.956, 17.923], [-14.223, 0.719, 17.915], [-11.703, 2.155, 17.958], [-9.188, 3.559, 17.951], [-11.708, 4.985, 17.972], [-9.184, 0.742, 17.942], [-6.67, 2.15, 17.914], [-4.18, 3.55, 17.917], [-6.66, 4.981, 17.917], [-4.189, 0.71, 17.918], [-1.674, 2.121, 17.968], [-1.669, 4.95, 17.963], [-0.011, 4.965, 19.38], [-0.009, 2.128, 19.376], [-17.555, 3.551, 19.353], [-15.044, 4.977, 19.362], [-17.556, 0.716, 19.344], [-15.046, 2.142, 19.351], [-12.549, 3.559, 19.387], [-10.041, 4.972, 19.379], [-12.549, 0.728, 19.379], [-10.045, 2.139, 19.376], [-7.526, 3.547, 19.352], [-5.01, 4.959, 19.359], [-7.519, 0.714, 19.345], [-5.014, 2.126, 19.353], [-2.516, 3.538, 19.385], [-2.515, 0.703, 19.381], [-19.238, 3.56, 20.787], [-19.232, 0.728, 20.789], [-16.718, 2.139, 20.766], [-14.198, 3.569, 20.8], [-16.717, 4.998, 20.776], [-14.207, 0.735, 20.791], [-11.716, 2.139, 20.826], [-9.2, 3.538, 20.796], [-11.723, 4.977, 20.832], [-9.203, 0.708, 20.779], [-6.685, 2.128, 20.769], [-4.172, 3.53, 20.794], [-6.682, 4.945, 20.771], [-4.165, 0.699, 20.794], [-1.682, 2.126, 20.83], [-1.691, 4.966, 20.828]]}, "structure_relaxed_in_r2scan": {"lattice_angstrom": [[0.0, 5.676, 0.0], [-20.067, 0.0, 0.0], [8.573, -1.427, 38.59]], "species": ["N", "N", "N", "N", "N", "N", "N", "N", "N", "N", "N", "N", "N", "N", "N", "N", "W", "W", "W", "W", "W", "W", "W", "W", "W", "W", "W", "W", "W", "W", "W", "W", "N", "N", "N", "N", "N", "N", "N", "N", "N", "N", "N", "N", "N", "N", "N", "N", "Ge", "Ge", "Ge", "Ge", "Ge", "Ge", "Ge", "Ge", "Ge", "Ge", "Ge", "Ge", "Ge", "Ge", "Ge", "Ge", "Ge", "Ge", "Ge", "Ge", "Ge", "Ge", "Ge", "Ge", "Ge", "Ge", "Ge", "Ge", "Ge", "Ge", "Ge", "Ge", "Ge", "Ge", "Ge", "Ge", "Ge", "Ge", "Ge", "Ge", "Ge", "Ge", "Ge", "Ge", "Ge", "Ge", "Ge", "Ge", "Ge", "Ge", "Ge", "Ge", "Ge", "Ge", "Ge", "Ge", "Ge", "Ge", "Ge", "Ge", "Ge", "Ge", "Ge", "Ge", "Ge", "Ge", "Ge", "Ge", "Ge", "Ge", "Ge", "Ge", "Ge", "Ge", "Ge", "Ge", "Ge", "Ge", "Ge", "Ge", "Ge", "Ge", "Ge", "Ge", "Ge", "Ge", "Ge", "Ge", "Ge", "Ge", "Ge", "Ge", "Ge", "Ge", "Ge", "Ge", "Ge", "Ge", "Ge", "Ge", "Ge", "Ge", "Ge", "Ge", "Ge", "Ge", "Ge", "Ge", "Ge", "Ge", "Ge", "Ge", "Ge", "Ge", "Ge", "Ge", "Ge", "Ge", "Ge", "Ge", "Ge", "Ge", "Ge", "Ge", "Ge", "Ge", "Ge", "Ge", "Ge", "Ge", "N", "N", "N", "N", "N", "N", "N", "N", "N", "N", "N", "N", "N", "N", "N", "N", "W", "W", "W", "W", "W", "W", "W", "W", "W", "W", "W", "W", "W", "W", "W", "W", "N", "N", "N", "N", "N", "N", "N", "N", "N", "N", "N", "N", "N", "N", "N", "N", "W", "W", "W", "W", "W", "W", "W", "W", "W", "W", "W", "W", "W", "W", "W", "W", "N", "N", "N", "N", "N", "N", "N", "N", "N", "N", "N", "N", "N", "N", "N", "N", "W", "W", "W", "W", "W", "W", "W", "W", "W", "W", "W", "W", "W", "W", "W", "W"], "cartesian_positions_angstrom": [[-6.023, 5.021, -16.443], [-16.065, 2.095, -16.46], [-18.603, 0.674, -16.404], [-8.561, 0.75, -16.419], [-6.041, 2.154, -16.41], [-16.073, 4.96, -16.406], [-18.584, 3.526, -16.41], [-8.551, 3.611, -16.372], [-13.541, 3.523, -16.402], [-3.51, 0.734, -16.4], [-13.545, 0.691, -16.398], [-3.509, 3.605, -16.389], [-11.035, 4.976, -16.342], [-1.013, 2.136, -16.344], [-0.988, 4.985, -16.343], [-11.026, 2.128, -16.328], [-5.211, 3.615, -15.044], [-15.248, 3.5, -15.05], [-7.676, 5.045, -14.99], [-17.706, 2.07, -15.024], [-7.707, 2.164, -14.993], [-17.747, 4.953, -14.983], [-2.702, 2.162, -14.984], [-12.742, 4.957, -14.956], [-5.178, 0.737, -14.969], [-15.209, 0.702, -14.979], [-0.17, 3.533, -14.944], [-10.202, 3.577, -14.933], [-12.706, 2.081, -14.952], [-2.677, 5.036, -14.918], [-10.191, 0.723, -14.891], [-0.156, 0.717, -14.898], [-6.033, 5.004, -13.815], [-16.071, 2.11, -13.835], [-8.522, 0.755, -13.777], [-18.555, 0.686, -13.782], [-13.579, 0.681, -13.776], [-3.544, 0.767, -13.773], [-13.632, 3.47, -13.786], [-3.597, 3.642, -13.778], [-8.489, 3.653, -13.763], [-18.52, 3.457, -13.777], [-6.038, 2.176, -13.771], [-16.068, 4.938, -13.772], [-11.126, 4.964, -13.651], [-1.094, 2.149, -13.664], [-0.929, 4.972, -13.637], [-10.967, 2.14, -13.639], [-16.061, 4.474, -11.938], [-6.03, 2.624, -11.934], [-18.259, 3.438, -11.893], [-8.23, 3.653, -11.879], [-13.867, 3.424, -11.898], [-3.833, 3.667, -11.891], [-1.664, 2.561, -11.829], [-11.701, 4.538, -11.822], [-10.396, 2.543, -11.804], [-0.355, 4.554, -11.809], [-13.988, 1.618, -10.144], [-3.952, 5.479, -10.144], [-18.118, 1.63, -10.143], [-8.084, 5.467, -10.14], [-6.022, 1.106, -10.076], [-16.057, 0.312, -10.075], [-2.029, 1.298, -9.816], [-12.067, 0.124, -9.809], [-10.006, 1.278, -9.802], [-20.037, 0.141, -9.804], [-6.018, 2.707, -8.105], [-16.053, 4.388, -8.105], [-14.094, 2.875, -8.035], [-18.015, 2.881, -8.033], [-4.058, 4.22, -8.036], [-7.982, 4.213, -8.032], [-10.002, 2.88, -7.975], [-2.041, 2.884, -7.976], [-20.034, 4.215, -7.976], [-12.076, 4.209, -7.974], [-14.047, 1.419, -6.02], [-10.033, 1.419, -6.02], [-6.02, 1.419, -6.02], [-2.007, 1.419, -6.02], [-18.06, 1.419, -6.02], [-12.04, 0.0, -6.02], [-8.027, 0.0, -6.02], [-4.013, 0.0, -6.02], [0.0, 0.0, -6.02], [-16.053, 0.0, -6.02], [-12.04, 4.257, -4.013], [-8.027, 4.257, -4.013], [-4.013, 4.257, -4.013], [0.0, 4.257, -4.013], [-16.053, 4.257, -4.013], [-10.033, 2.838, -4.013], [-6.02, 2.838, -4.013], [-2.007, 2.838, -4.013], [-18.06, 2.838, -4.013], [-14.047, 2.838, -4.013], [-10.033, 1.419, -2.007], [-6.02, 1.419, -2.007], [-2.007, 1.419, -2.007], [-18.06, 1.419, -2.007], [-14.047, 1.419, -2.007], [-8.027, 0.0, -2.007], [-4.013, 0.0, -2.007], [0.0, 0.0, -2.007], [-16.053, 0.0, -2.007], [-12.04, 0.0, -2.007], [-8.027, 4.257, 0.0], [-4.013, 4.257, 0.0], [0.0, 4.257, 0.0], [-16.053, 4.257, 0.0], [-12.04, 4.257, 0.0], [-6.02, 2.838, 0.0], [-2.007, 2.838, 0.0], [-18.06, 2.838, 0.0], [-14.047, 2.838, 0.0], [-10.033, 2.838, 0.0], [-6.02, 1.419, 2.007], [-2.007, 1.419, 2.007], [-18.06, 1.419, 2.007], [-14.047, 1.419, 2.007], [-10.033, 1.419, 2.007], [-4.013, 0.0, 2.007], [0.0, 0.0, 2.007], [-16.053, 0.0, 2.007], [-12.04, 0.0, 2.007], [-8.027, 0.0, 2.007], [-4.013, 4.257, 4.013], [0.0, 4.257, 4.013], [-16.053, 4.257, 4.013], [-12.04, 4.257, 4.013], [-8.027, 4.257, 4.013], [-2.007, 2.838, 4.013], [-18.06, 2.838, 4.013], [-14.047, 2.838, 4.013], [-10.033, 2.838, 4.013], [-6.02, 2.838, 4.013], [-2.007, 1.419, 6.02], [-18.06, 1.419, 6.02], [-14.047, 1.419, 6.02], [-10.033, 1.419, 6.02], [-6.02, 1.419, 6.02], [0.0, 0.0, 6.02], [-16.053, 0.0, 6.02], [-12.04, 0.0, 6.02], [-8.027, 0.0, 6.02], [-4.013, 0.0, 6.02], [-3.981, 4.216, 7.975], [-16.088, 4.212, 7.977], [-14.015, 2.879, 7.975], [-6.054, 2.882, 7.976], [-11.995, 4.212, 8.032], [-8.074, 4.217, 8.032], [-1.961, 2.882, 8.033], [-18.108, 2.877, 8.033], [-0.001, 4.388, 8.104], [-10.034, 2.706, 8.104], [-3.979, 0.14, 9.804], [-14.013, 1.278, 9.802], [-16.078, 0.131, 9.81], [-6.044, 1.287, 9.81], [-0.006, 0.31, 10.076], [-10.039, 1.108, 10.073], [-12.095, 5.463, 10.142], [-2.062, 1.632, 10.144], [-7.972, 5.478, 10.137], [-18.006, 1.616, 10.138], [-4.36, 4.537, 11.794], [-14.396, 2.558, 11.791], [-15.73, 4.525, 11.807], [-5.692, 2.567, 11.808], [-7.86, 3.675, 11.886], [-17.896, 3.417, 11.889], [-12.234, 3.668, 11.908], [-2.199, 3.427, 11.911], [-20.081, 4.474, 11.941], [-10.048, 2.622, 11.935], [-14.982, 2.128, 13.597], [-4.945, 4.965, 13.601], [-5.113, 2.144, 13.623], [-15.151, 4.947, 13.623], [-0.02, 4.926, 13.777], [-10.054, 2.167, 13.77], [-12.483, 3.64, 13.792], [-2.447, 3.454, 13.796], [-17.654, 3.459, 13.771], [-7.62, 3.636, 13.767], [-7.573, 0.756, 13.744], [-17.609, 0.661, 13.752], [-2.473, 0.678, 13.801], [-12.506, 0.74, 13.798], [-20.089, 2.103, 13.833], [-10.057, 4.989, 13.829], [-4.185, 0.713, 14.845], [-14.222, 0.702, 14.832], [-6.698, 5.036, 14.911], [-16.734, 2.057, 14.914], [-14.218, 3.557, 14.942], [-4.185, 3.532, 14.939], [-19.22, 0.69, 14.963], [-9.184, 0.727, 14.953], [-6.73, 2.149, 14.948], [-16.763, 4.945, 14.953], [-11.711, 2.152, 15.008], [-1.679, 4.943, 15.013], [-11.681, 5.029, 15.036], [-1.647, 2.064, 15.038], [-19.25, 3.49, 15.055], [-9.219, 3.603, 15.051], [-15.064, 2.08, 16.205], [-5.035, 4.998, 16.212], [-5.044, 2.111, 16.228], [-15.073, 4.986, 16.23], [-7.513, 3.591, 16.404], [-17.548, 3.505, 16.398], [-7.538, 0.737, 16.384], [-17.564, 0.684, 16.406], [-12.542, 3.578, 16.426], [-2.511, 3.513, 16.438], [0.009, 4.954, 16.413], [-10.027, 2.14, 16.417], [-12.542, 0.742, 16.453], [-2.513, 0.676, 16.451], [-20.048, 2.076, 16.464], [-10.015, 5.018, 16.461], [-19.257, 3.539, 17.903], [-19.248, 0.674, 17.854], [-16.555, 2.135, 17.798], [-14.242, 3.562, 17.989], [-16.573, 4.965, 17.826], [-14.347, 0.714, 17.711], [-11.665, 2.156, 17.874], [-9.216, 3.562, 17.885], [-11.658, 4.976, 17.902], [-9.192, 0.747, 17.839], [-6.542, 2.123, 17.819], [-4.184, 3.544, 17.973], [-6.522, 4.97, 17.804], [-4.325, 0.707, 17.726], [-1.629, 2.118, 17.902], [-1.618, 4.94, 17.887], [0.028, 4.958, 19.325], [0.047, 2.124, 19.346], [-17.519, 3.552, 19.324], [-15.002, 4.967, 19.386], [-17.502, 0.72, 19.334], [-15.005, 2.168, 19.402], [-12.521, 3.551, 19.322], [-9.974, 4.985, 19.319], [-12.498, 0.717, 19.393], [-9.997, 2.135, 19.298], [-7.5, 3.544, 19.341], [-4.961, 4.951, 19.376], [-7.455, 0.706, 19.291], [-4.974, 2.126, 19.37], [-2.492, 3.548, 19.341], [-2.462, 0.719, 19.401], [-19.216, 3.555, 20.764], [-19.167, 0.724, 20.723], [-16.693, 2.146, 20.707], [-14.153, 3.56, 20.84], [-16.673, 4.988, 20.721], [-14.181, 0.724, 20.726], [-11.642, 2.132, 20.74], [-9.177, 3.53, 20.756], [-11.651, 4.957, 20.749], [-9.151, 0.717, 20.706], [-6.648, 2.119, 20.703], [-4.13, 3.532, 20.83], [-6.648, 4.954, 20.705], [-4.148, 0.7, 20.727], [-1.608, 2.137, 20.757], [-1.637, 4.982, 20.766]]}}], "notes_on_the_results": {"notes": ["the chemical potentials given are in the middle of the range that the two crystals allow; the search could add or remove atoms at those, as if from a reservoir, and the interface energy includes what that gained; had the two crystals been their only source, with pure elements left over, the same cells would give about −0.7 J/m², or less if those elements reacted in turn", "at electron barriers under 0.28 eV the Fermi level is inside r²SCAN's own conduction band, whose electrons may hold the barrier up"]}, "run_times": ["structure search with the learned potential PET-MAD, 7 runs (106 to 274 atoms): 724 to 1,314 s each on 16 vCPUs (AMD EPYC).", "r²SCAN relaxation in our DFT code (274 atoms): 1,199 s on 60 vCPUs (AMD EPYC).", "r²SCAN single point in our DFT code (274 atoms): 932 s on 60 vCPUs (AMD EPYC)."]}